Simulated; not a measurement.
{"formula": "V2H", "space_group": "I4_1/amd", "property": "electric field gradients and quadrupole couplings", "method": {"name": "r²SCAN", "program": "dft", "known_error": "In our tests on 74 crystals, 83 quadrupole couplings of various elements lay typically 10% from the measured ones, and within 25% four times in five, though small ones can be far off."}, "notes": ["The gradients are for atoms at rest. Vzz is the tensor's principal value of largest size. A coupling is the size of eQVzz/h, for the isotope's tabulated quadrupole moment Q (Stone, IAEA, INDC(NDS)-0833, 2021).", "Our tests had no ²H.", "The remaining notes are on the crystal's structure and ground state.", "A real form can lie above another if it is made at high pressure or temperature. DFT can also misrank two forms, as r²SCAN puts rutile above anatase, and hcp Co above bcc."], "caution": "Some of these results are doubtful; see the notes after them.", "structure": {"origin_choice": 2, "cell": {"a": 5.855, "c": 6.645}, "sites": [["V", "16h", 0, 0.0019, 0.7318], ["H", "8c", 0, 0, 0]], "relaxed_in": "r²SCAN", "starting_structure": "a calculated one from the Materials Project"}, "values": {"sites": {"V": {"Vzz_1e21_V_per_m2": -0.62, "asymmetry": 0.62, "Vzz_axis": "at 60° to the line to its nearest atom, an H", "isotope": "51V", "quadrupole_coupling_size_MHz": 0.784, "highest_NQR_line_MHz": 0.161}, "H": {"Vzz_1e21_V_per_m2": 1.21, "asymmetry": 0.02, "isotope": "2H", "quadrupole_coupling_size_MHz": 0.084, "highest_NQR_line_MHz": 0.063}}}, "ground_state": {"method": "r²SCAN", "program": "dft", "energy_above_hull_meV_per_atom": 9, "magnetic_order": "none"}, "notes_on_the_results": {"notes": ["At V, a coarser mesh of k-points changes the gradient by 7%.", "By Löwdin's projections, V's d orbitals hold 4.04 electrons, and dxy + dx²−y² − (dxz + dyz)/2 − dz² is −0.01, with z along the axis of Vzz. These counts move charge from anions to cations, so they compare only between sites with like neighbours, and to about 0.03 electron. A positive imbalance makes Vzz more positive, but uneven p orbitals, which aren't counted, often outweigh it.", "At H, a coarser mesh of k-points may change the gradient by up to a quarter, or by 0.04 × 10²¹ V/m² where it is small.", "The remaining notes are on the crystal's structure and ground state.", "The crystal lies 9 meV per atom above another structure of this formula, one built by analogy with a form of Ta₂H, in space group C222."]}, "run_times": {"this_property": ["r²SCAN single point with electric field gradients (12 atoms, 12×12×12 k-mesh): 7 s on 16 vCPUs (AMD EPYC).", "r²SCAN single point with electric field gradients (12 atoms, 720 k-points): 12 s on 4 vCPUs (AMD EPYC).", "r²SCAN single point (12 atoms, 720 k-points): 16 s on 4 vCPUs (AMD EPYC).", "Together these used 3.7 vCPU-minutes."]}}